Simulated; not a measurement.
{"formula": "Mn3Ge", "space_group": "P6_3/mmc", "property": "electric field gradients and quadrupole couplings", "method": {"name": "r²SCAN", "program": "dft", "known_error": "In our tests on 74 crystals, none a known magnet or with a U, 83 quadrupole couplings lay typically 10% from the measured ones, but small ones can be far off, and in four salts with nearly degenerate d orbitals Fe's Mössbauer splittings were mostly 1.6 to 3 times too large."}, "notes": ["The gradients are for atoms at rest. Vzz is the tensor's principal value of largest size. A coupling is the size of eQVzz/h, for the isotope's tabulated quadrupole moment Q (Stone, IAEA, INDC(NDS)-0833, 2021).", "The remaining notes are on the crystal's structure and ground state.", "A real form can lie above another if it is made at high pressure or temperature. DFT can also misrank two forms, as r²SCAN puts rutile above anatase, and hcp Co above bcc.", "r²SCAN can give a metal moments that are too large, or that the real one lacks, and can choose the wrong order.", "r²SCAN's large moments on Mn made several metals' volumes over 5% too large in our tests."], "caution": "Some of these results are doubtful; see the notes after them.", "values": {"sites": {"Mn": {"Vzz_1e21_V_per_m2": -4.28, "asymmetry": 0.17, "isotope": "55Mn", "quadrupole_coupling_size_MHz": 34.1, "highest_NQR_line_MHz": 10.2}, "Ge": {"Vzz_1e21_V_per_m2": -1.04, "asymmetry": 0.99, "isotope": "73Ge", "quadrupole_coupling_size_MHz": 4.93, "highest_NQR_line_MHz": 0.752}}}, "structure": {"cell": {"a": 5.35, "c": 4.41}, "sites": [["Mn", "6h", 0.8339, 0.6678, 0.25], ["Ge", "2c", "1/3", "2/3", 0.25]], "relaxed_in": "r²SCAN", "starting_structure": "a calculated one from the Materials Project"}, "ground_state": {"method": "r²SCAN", "program": "dft", "energy_above_hull_meV_per_atom": 31, "magnetic_order": "ferrimagnetic"}, "notes_on_the_results": {"notes": ["By Löwdin's projections, Mn's d orbitals hold 5.79 electrons, and dxy + dx²−y² − (dxz + dyz)/2 − dz² is −0.18, with z along the axis of Vzz. These counts move charge from anions to cations, so they compare only between sites with like neighbours, and to about 0.03 electron. A positive imbalance makes Vzz more positive, but uneven p orbitals, which aren't counted, often outweigh it.", "At Ge, a coarser mesh of k-points may change the gradient by up to a quarter, or by 0.04 × 10²¹ V/m² where it is small.", "The gradients are those of the magnetic state, whose order, uneven filling of the orbitals or slight distortion can give a site a gradient or an asymmetry that the structure's symmetry forbids. Where it makes a site's atoms differ, the largest is given. Vzz runs from −4.28 to +1.58 at Mn. An NQR line leaves out the hyperfine field of that order, which would split it.", "Where the asymmetry is near 1, Vzz's sign and axis say little.", "The remaining notes are on the crystal's structure and ground state.", "Another structure of this formula, one from the Materials Project in space group Pm-3m, lies 15 meV per atom below the crystal.", "A non-collinear magnetic order, of which none was calculated, is likely to be lower.", "In its magnetic order, a distortion strains the crystal by up to 0.6% and shifts atoms by up to 0.06 Å, which is averaged out in the structure that is given."]}, "run_times": {"this_property": ["r²SCAN single point with electric field gradients, 2 runs (8 atoms, spin-polarised): 27 s (1,728 k-points) and 91 s (3,744 k-points) on 16 vCPUs (AMD EPYC).", "r²SCAN single point (8 atoms, 1,100 k-points, spin-polarised): 30 s on 16 vCPUs (AMD EPYC).", "Together these used 39 vCPU-minutes."]}}